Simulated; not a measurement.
{"formula": "Ba2Pt6ZnP", "space_group": "R-3m", "property": "orbital make-up of the electronic states", "method": {"name": "r²SCAN, with Löwdin's projections of the states", "program": "our DFT code", "known_error": "In our tests on 61 crystals, our DFT code and VASP agreed within 0.05 eV on a centre and 1 point on a share nine times in ten, but another choice of orbitals often changes a share by 10 to 60% of itself, and typically moves a centre by 0.1 eV, or by 0.3 for an early metal's d and 0.7 for a metal's p."}, "notes": ["Our DFT code projects the states on free atoms' orbitals, made orthogonal by Löwdin's method, and our own script averages over energy, so counts and shares are approximate.", "A shell's centre is the mean energy of the middle 80% of its filled states, over all its element's atoms, and its marks are the means around their 10% and 90% points. Its count includes its share of the bonds, so a formally empty shell has one too.", "In our tests against measurement (in arXiv:1505.05245 and arXiv:2007.11150), r²SCAN put the d states of Zn and Cd 1.6 to 3.2 eV too high.", "Energies are from the Fermi level, and states are counted down to −12 eV, or −17 for Ba 5p, Zn 3d and P 3p. A shell may have gaps between its marks, so its centre is a mean and needn't be a level. Weight in a distant band can pull a mark far out, and the centre too.", "Densities of states are of both spins, and are converged to about 5%, except beside narrow peaks and in dips. Those at the Fermi level are averaged over about 0.1 eV, so beside a steep edge they take in its tail.", "The rest of the states lies in shells that aren't named, such as most elements' outer s, or in no orbital, as between the atoms. Most metals' empty p shells aren't projected on, so their neighbours' counts and shares take in part of that weight.", "The empty d shell of Ba is projected on for the shares, and not for the counts.", "The d shell of Ba is wide enough to take in part of the neighbours' states, so its weight at the Fermi level can be too high.", "These states are calculated without spin–orbit coupling, which would split Ba 5p and Pt 5d."], "values": {"filled_shells": {"Ba 5p": {"electrons_per_atom": 6.0, "centre_eV": -13.58, "lower_mark_eV": -13.8, "upper_mark_eV": -13.1}, "Pt 5d": {"electrons_per_atom": 9.1, "centre_eV": -3.18, "lower_mark_eV": -5.4, "upper_mark_eV": -1.4}, "Zn 3d": {"electrons_per_atom": 10.0, "centre_eV": -7.13, "lower_mark_eV": -7.6, "upper_mark_eV": -6.4}, "P 3p": {"electrons_per_atom": 3.7, "centre_eV": -5.32, "lower_mark_eV": -8.0, "upper_mark_eV": -1.1}}, "states_at_the_fermi_level_per_eV_per_atom": 0.52, "mean_states_per_eV_per_atom_in_ranges_from_the_fermi_level": {"−1.5 to 0 eV": 0.5, "−0.3 to 0 eV": 0.31, "0 to 0.3 eV": 0.46, "0 to 1.5 eV": 0.39}, "shares_at_the_fermi_level_percent": {"Pt 5d": 62, "P 3p": 10, "Ba 5d": 10, "Zn 3d": 1, "the rest": 17}, "states_at_the_fermi_level_per_eV_per_atom_of_its_element": {"Ba 5d": 0.25, "Pt 5d": 0.53, "Zn 3d": 0.028, "P 3p": 0.53}}, "structure": {"cell": {"a": 6.519, "c": 17.224}, "sites": [["Ba", "6c", 0, 0, 0.2916], ["Pt", "18h", 0.1371, 0.8629, 0.119], ["Zn", "3a", 0, 0, 0], ["P", "3b", 0, 0, 0.5]], "relaxed_in": "r²SCAN", "starting_structure": "a calculated one from the Alexandria database"}, "ground_state": {"method": "r²SCAN", "program": "our DFT code", "energy_above_hull_meV_per_atom": 41, "magnetic_order": "none"}, "notes_on_the_results": {"notes": ["Within 1.5 eV of the Fermi level the density of states, per eV and atom and averaged over about 0.1 eV, is highest (1.17) at the lower end of that range. Within 1.5 eV of the Fermi level it is lowest (0.20) at +0.30 eV."]}, "run_times": {"this_property": ["Our DFT code, r²SCAN single point with density of states, 2 runs (10 atoms, 7×7×7 k-mesh, 12×12×12 k-mesh for the density of states): 24 to 26 s each on 16 vCPUs (AMD EPYC).", "Of these, the runs added for the analysis of the shells (methods run: r²SCAN) used 6.9 vCPU-minutes.", "Of these, the runs added for the analysis of the Fermi level (methods run: r²SCAN) used 6.4 vCPU-minutes.", "A calculation may also rest on runs that weren't added for it."]}}